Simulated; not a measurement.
{"material": "A free film of monoclinic (P2₁/c) Hf0.5Zr0.5O2 with (111) faces, 8 layers of cations thick, at its crystal's own lattice, with 4 × (H2O taken up) on each face of the cell", "series": ["A free film of monoclinic (P2₁/c) Hf0.5Zr0.5O2 with (111) faces, 8 layers of cations thick, at its crystal's own lattice, with both faces ended alike. What changes is the ending.", "A free film of monoclinic (P2₁/c) Hf0.5Zr0.5O2 with (111) faces, at its crystal's own lattice, with 4 × (H2O taken up) on each face of the cell. What changes is the thickness.", "A free film of a compound in the phase monoclinic (P2₁/c) with (111) faces, 8 layers of cations thick, at its crystal's own lattice, with 4 × (H2O taken up) on each face of the cell. What changes is the compound.", "A free film of Hf0.5Zr0.5O2 with faces that come from the fluorite cube's {111}, 8 layers of cations thick, at its crystal's own lattice, with 4 × (H2O taken up) on each face of the cell. What changes is the phase and its face."], "method": "Plane-wave PAW DFT in VASP 6.6.1, with static nuclei and a 600 eV cutoff, on a neutral periodic film of Zr16Hf16O72H16 with 14 Å of vacuum and a dipole correction. It was cut from the crystal's r²SCAN+rVV10 structure (indexed on a cell of 5.107, 5.209 and 5.268 Å at 90.0°, 99.2° and 90.0°), with a face of 7.295 × 7.409 Å at 115.0°. Hf and Zr fill alternate planes, which cross the film. Energies are on a 1×2 k-mesh that is shifted off Γ. Levels are on a 2×2 one with Γ, which can miss a band's edge, and so are HSE06's energies, as differences from r²SCAN+rVV10's. One-shot HSE06 is HSE06's energy and levels on r²SCAN+rVV10's orbitals, without self-consistency. There is no vibrational energy, substrate or electrode. The learned potential PET-MAD, with an electrostatic term of ours, relaxed 1446 arrangements of a face on 1 cut of the crystal, with the inside held, and then 48 whole films. It also relaxed 3 starts made from the forms that like films take at another thickness or strain, in a smaller cell or in a like compound, or from its own with Hf and Zr exchanged. With steps from PET-MAD, r²SCAN+rVV10 relaxed 3 structures, and this is the lowest that keeps the phase. The others ended +0.06 and +0.12 eV from it. No larger cell was searched, and no other phase unless this film or a like one fell into it. Every atom was free, with no symmetry. The other functionals' values are single points on that structure and on its crystal's. By our own marks, a film keeps its phase if at most a twentieth of its middle layers' bonds break, as few are new, and as vectors they lie within 0.42 Å of the crystal's on average. A bond that moves by over 1.2 Å counts as broken.", "known_errors": ["r²SCAN+rVV10's adsorption energies of water, with no vibrations, against 10 heats measured on oxides' powders: 39% off on average (our mark is 25%), and 10 are too large in size; the changes between them are 59% off (mark 50%), and 26 of 33 go the right way. This missed our marks.", "r²SCAN+rVV10's adsorption energies of water and ammonia, with no vibrations, against 6 from thermal desorption off single faces of TiO2 and MgO: 24% off on average (our mark is 25%), and 5 are too large in size; the changes between them are 40% off (mark 50%), and 6 of 6 go the right way. This met our marks.", "r²SCAN+rVV10's surface energies with water, against 7 measured on powders: 62% off on average (our mark is 25%), and 0 are too large in size; the changes between them are 92% off (mark 50%), and 13 of 17 go the right way. This missed our marks.", "The crystals' ionisation energies in HSE06, one-shot or self-consistent, against 9 from photoemission on oxides and GaN: 7% off on average (our mark is 10%), and 3 are too large in size; the changes between them are 71% off (mark 50%), and 24 of 27 go the right way. This missed our marks.", "A search with twice the effort, from another seed, found a lower form, by over 0.02 J/m², in 3 of 34 films with an ending or moved ions that keep their phase. The largest gain was 0.09 J/m², or 8% of their mean surface energy.", "The records give the forms so found, but a film with no such start may have missed as much.", "With hydrogen on the faces, the levels depend on which of several nearly tied arrangements is lowest. In 33 of our first 94 watered films with several forms, those within 0.1 eV of each other differed by over 0.5 eV in the vacuum's step, and by up to 1.9 eV, or 30% of an ionisation energy.", "In PBEsol, Quantum ESPRESSO's energies for each area differ from VASP's by 1.1% on average, in 82 of our bare films.", "On average over the 306 of our bare Hf0.5Zr0.5O2 films that had both, one-shot HSE06 differs from self-consistent HSE06 by 0.2% in the energy for each area, +0.05 eV (+0.6%) in the ionisation energy and +0.13 eV (+2.4%) in the gap."], "thickness_at_the_crystal's_density_nm": 2.26, "r²SCAN+rVV10_phase": "Of the 140 bonds that its middle has as cut, it has broken 0, and it has made 0 new. As vectors they lie 0.02 Å from the crystal's. The coordination there is 6.7. So it keeps its phase.", "energies": {"about": "The film's energy over that of its crystal and the gases, for the area of its two faces, so it's their mean. The cell takes up 8 H2O, as free molecules at 0 K.", "surface_energy_J_per_m2": {"r²SCAN+rVV10": -0.161, "r²SCAN": -0.194, "PBEsol": -0.236, "LDA": -0.524, "one-shot HSE06": -0.069}, "the_compound's_usual_phase": "monoclinic (P2₁/c)", "the_film's_energy_over_that_phase's_crystal_and_the_gases_meV_per_cation": {"r²SCAN+rVV10": -30.7, "r²SCAN": -37.1, "PBEsol": -45.1, "LDA": -100.1, "one-shot HSE06": -13.1}, "coverage": "8.17 × (H2O taken up) per nm²", "energy_of_the_change_from_the_bare_film_eV": {"for": "each (H2O taken up)", "r²SCAN+rVV10": -1.38, "r²SCAN": -1.225, "PBEsol": -1.204, "LDA": -1.609, "one-shot HSE06": -1.041, "methods_agree_on_the_sign": "yes"}}, "r²SCAN+rVV10_stress": {"about": "The film's stress beyond its crystal's, as the mean of its two faces. It's positive where a face would shrink, and x is along the cell's first axis.", "surface_stress_N_per_m": {"xx": 1.27, "yy": -0.58, "xy": -0.34}}, "levels_eV": {"the_top's_vacuum_over_the_bottom's": {"r²SCAN+rVV10": -0.13, "r²SCAN": -0.13, "PBEsol": -0.12, "LDA": -0.13}, "about_the_edges": "Against the vacuum beside each face. The film's own edges are its last filled and first empty levels, wherever in the film they lie. The crystal's edges are those of the bulk, placed by the mean potential at the middle layers' cations, so they leave out surface states and confinement.", "the_film's_own_edges": {"r²SCAN+rVV10": {"top": {"ionisation_energy": 6.3, "electron_affinity": 1.98}, "bottom": {"ionisation_energy": 6.43, "electron_affinity": 2.11}, "gap": 4.32}, "one-shot HSE06": {"top": {"ionisation_energy": 7.03, "electron_affinity": 1.53}, "bottom": {"ionisation_energy": 7.17, "electron_affinity": 1.66}, "gap": 5.5}}, "the_crystal's_edges": {"r²SCAN+rVV10": {"top": {"ionisation_energy": 6.3, "electron_affinity": 2.03}, "bottom": {"ionisation_energy": 6.44, "electron_affinity": 2.17}, "gap": 4.27}, "one-shot HSE06": {"top": {"ionisation_energy": 7.03, "electron_affinity": 1.59}, "bottom": {"ionisation_energy": 7.17, "electron_affinity": 1.72}, "gap": 5.45}}, "change_in_the_crystal's_ionisation_energy_from_the_bare_film_as_the_faces'_mean": {"r²SCAN+rVV10": -0.94, "one-shot HSE06": -0.94, "methods_agree_on_the_sign": "yes"}}, "r²SCAN+rVV10_structure": {"about": "Coordinations are Hoppe's effective ones, with their weighted bond lengths. An anion's charge is Bader's, with its hydrogens'. A face's anions are those down to 1.2 Å under its outer layer of cations.", "space_group_within_0.05_A": "P1", "its_cut_leaves_two_like_faces": true, "the_crystal": {"coordination": 6.7, "bond_A": 2.134, "bader_charge_e": 2.66, "anions": ["4 O on 3 cations at 2.09 Å, -1.31 e", "4 O on 4 cations at 2.20 Å, -1.36 e"]}, "layers_of_cations_from_the_top": {"coordination": [6.7, 6.7, 6.7, 6.7, 6.7, 6.7, 6.7, 6.7], "bond_A": [2.137, 2.132, 2.133, 2.134, 2.134, 2.134, 2.132, 2.136], "bader_charge_e": [2.67, 2.66, 2.66, 2.66, 2.66, 2.66, 2.66, 2.67]}, "spacings_between_them_A": [2.832, 2.828, 2.826, 2.826, 2.826, 2.83, 2.83], "their_changes_from_the_crystal's_percent": [0.3, 0.1, 0.0, 0.0, 0.1, 0.2, 0.2], "each_face's_anions_and_any_foreign_ones_inside": {"top": ["4 O on 3 cations at 2.11 Å, -1.31 e", "2 O on 4 cations at 2.18 Å, -1.35 e", "2 OH on 1 cation at 2.13 Å, -0.70 e", "2 OH on 2 cations at 2.15 Å, -0.69 e", "2 OH2 on 1 cation at 2.37 Å, +0.01 e"], "bottom": ["4 O on 3 cations at 2.11 Å, -1.31 e", "2 O on 4 cations at 2.18 Å, -1.35 e", "2 OH on 1 cation at 2.11 Å, -0.69 e", "2 OH on 2 cations at 2.15 Å, -0.69 e", "2 OH2 on 1 cation at 2.41 Å, +0.01 e"]}, "cell_A": [[7.295, 0.0, 0.0], [-3.13, 6.715, 0.0], [0.0, 0.0, 38.9]], "fractional_positions": {"H": "0.9090 0.1598 0.8197; 0.7822 0.9320 0.8180; 0.6944 0.4614 0.8180; 0.1791 0.7696 0.8140; 0.9546 0.7485 0.8126; 0.4489 0.6418 0.8069; 0.3471 0.3095 0.8033; 0.4180 0.8981 0.7867; 0.0616 0.2928 0.2139; 0.1158 0.8596 0.2002; 0.0337 0.5447 0.1943; 0.5269 0.4447 0.1880; 0.3025 0.4209 0.1864; 0.7854 0.7393 0.1849; 0.5544 0.0014 0.1814; 0.6650 0.2305 0.1803", "O": "0.7731 0.0584 0.8158; 0.0971 0.8458 0.8109; 0.6831 0.5682 0.8053; 0.3402 0.6701 0.7974; 0.2323 0.2637 0.7881; 0.9046 0.3843 0.7761; 0.4491 0.0262 0.7740; 0.8552 0.8810 0.7632; 0.0959 0.7141 0.7416; 0.4862 0.5425 0.7375; 0.0472 0.2043 0.7316; 0.6830 0.2989 0.7244; 0.6114 0.9364 0.7125; 0.2597 0.0391 0.7064; 0.8120 0.6848 0.6997; 0.2125 0.5354 0.6961; 0.4493 0.3656 0.6685; 0.8513 0.2057 0.6637; 0.3973 0.8541 0.6584; 0.0612 0.9631 0.6511; 0.9695 0.5919 0.6401; 0.6257 0.6986 0.6340; 0.1755 0.3539 0.6272; 0.5743 0.1916 0.6228; 0.8138 0.0247 0.5959; 0.2117 0.8569 0.5906; 0.7598 0.5117 0.5856; 0.4267 0.6210 0.5782; 0.3289 0.2480 0.5681; 0.9884 0.3567 0.5610; 0.5387 0.0122 0.5547; 0.9362 0.8486 0.5503; 0.1768 0.6819 0.5232; 0.5739 0.5124 0.5179; 0.1228 0.1687 0.5131; 0.7893 0.2779 0.5055; 0.6910 0.9045 0.4956; 0.3511 0.0137 0.4884; 0.9010 0.6690 0.4821; 0.2988 0.5054 0.4776; 0.5396 0.3387 0.4505; 0.9364 0.1695 0.4453; 0.4856 0.8257 0.4405; 0.1514 0.9344 0.4330; 0.0544 0.5617 0.4228; 0.7142 0.6708 0.4159; 0.2632 0.3241 0.4094; 0.6621 0.1626 0.4048; 0.9013 0.9958 0.3778; 0.3000 0.8287 0.3728; 0.8484 0.4839 0.3676; 0.5100 0.5904 0.3610; 0.4198 0.2196 0.3499; 0.0763 0.3278 0.3431; 0.6240 0.9753 0.3361; 0.0265 0.8222 0.3323; 0.2636 0.6523 0.3048; 0.6636 0.4993 0.3007; 0.2145 0.1436 0.2949; 0.8677 0.2459 0.2884; 0.7979 0.8848 0.2762; 0.4275 0.9795 0.2699; 0.9883 0.6380 0.2629; 0.3798 0.4728 0.2592; 0.6211 0.3061 0.2374; 0.0280 0.1600 0.2256; 0.5688 0.7982 0.2253; 0.2406 0.9141 0.2132; 0.1411 0.5160 0.2041; 0.8071 0.6373 0.1973; 0.3858 0.3455 0.1889; 0.6867 0.1117 0.1838", "Hf": "0.1615 0.0107 0.7573; 0.7453 0.0997 0.7558; 0.5359 0.6750 0.6870; 0.0973 0.7470 0.6837; 0.8961 0.3343 0.6133; 0.4611 0.4073 0.6115; 0.2595 0.9918 0.5409; 0.8233 0.0640 0.5388; 0.6217 0.6484 0.4682; 0.1860 0.7211 0.4662; 0.9848 0.3060 0.3954; 0.5492 0.3782 0.3936; 0.3459 0.9617 0.3230; 0.9116 0.0368 0.3208; 0.7078 0.6201 0.2488; 0.2759 0.6911 0.2473", "Zr": "0.1996 0.4953 0.7542; 0.7676 0.5652 0.7525; 0.5642 0.1480 0.6801; 0.1291 0.2228 0.6779; 0.9268 0.8065 0.6074; 0.4900 0.8778 0.6055; 0.2896 0.4634 0.5349; 0.8530 0.5356 0.5327; 0.6525 0.1205 0.4622; 0.2154 0.1922 0.4601; 0.0150 0.7775 0.3895; 0.5789 0.8497 0.3876; 0.3785 0.4376 0.3173; 0.9389 0.5080 0.3139; 0.7317 0.0845 0.2446; 0.3136 0.1733 0.2435"}}, "run_times": ["a crystal's r²SCAN+rVV10 relaxation in VASP, with steps from PET-MAD (12 atoms): 255 s on 16 vCPUs (AMD EPYC).", "a search of the faces with the learned potential PET-MAD, 5 runs (96 to 120 atoms): 373 to 1,611 s each on 16 vCPUs (AMD EPYC).", "a film's r²SCAN+rVV10 relaxation in VASP, with steps from PET-MAD, 5 runs (96 to 120 atoms): 1,304 to 4,752 s each on 32 vCPUs (AMD EPYC, Intel Xeon).", "relaxations with the learned potential PET-MAD, 4 runs (96 to 120 atoms): 67 to 107 s each on 8 vCPUs (AMD EPYC, Intel Xeon).", "a film's single points in VASP, in r²SCAN+rVV10, r²SCAN, PBEsol and the LDA, with Bader's charges by critic2, 2 runs (96 to 120 atoms): 1,526 to 7,215 s each on 32 vCPUs (Intel Xeon).", "a film's one-shot HSE06 single point in VASP, after one in r²SCAN+rVV10, 2 runs (96 to 120 atoms): 3,388 to 4,264 s each on 32 vCPUs (AMD EPYC, Intel Xeon).", "a crystal's single points in VASP, in r²SCAN+rVV10, r²SCAN, PBEsol and the LDA, with Bader's charges by critic2 (12 atoms): 268 s on 8 vCPUs (AMD EPYC).", "a crystal's one-shot HSE06 single point in VASP, after one in r²SCAN+rVV10, 2 runs (12 atoms): 210 to 264 s each on 8 vCPUs (AMD EPYC).", "a crystal's single points in VASP, in r²SCAN+rVV10, r²SCAN, PBEsol and the LDA, with Bader's charges by critic2 (12 atoms): 322 s on 16 vCPUs (AMD EPYC).", "a molecule's r²SCAN+rVV10 relaxation in VASP, and its single points in the other functionals (3 atoms): 457 s on 16 vCPUs (AMD EPYC)."]}